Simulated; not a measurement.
{"step": "Si–H + H₂S → Si–SH + H₂", "site": "a dangling bond on Si, backed by three O", "place": "3.6 Å into the amorphous SiO₂ from interface 2, strained Si₀.₇₅Ge₀.₂₅(001) under SiO₂", "stack": "SiO₂ on strained Si₀.₇₅Ge₀.₂₅(001)", "series": ["a molecule that takes the H off one passivated site (at H113, a dangling bond on Si, backed by three O) in a stack of SiO₂ on strained Si₀.₇₅Ge₀.₂₅(001), by the molecule", "the step X–H + H₂S → X–SH + H₂ (X is the site's own atom), at the dangling bonds in a stack of SiO₂ on strained Si₀.₇₅Ge₀.₂₅(001)"], "model": "The clean cell has 208 atoms and is 10.9 × 10.9 Å in the plane. It repeats 18 Å of Si₀.₇₅Ge₀.₂₅ and 12 Å of amorphous SiO₂, with no vacuum. In the plane the Si₀.₇₅Ge₀.₂₅ has r²SCAN's lattice constant of Si (a = 5.444 Å). The alloy is ordered, but its atoms that bond to the film's anions are all Si, and so are those that bear H. Its band edges are those of a 16-atom cell of another order, which in r²SCAN lay within 0.06 eV (about 10% of the gap) of the mean of six random 64-atom ones. The film is one small, fully bonded network of about 2.2 g/cm³, which stands in for the glass. The channel's atoms with one, two and three bonds to O number 2, 5 and 2 at interface 1, and 2, 5 and 0 at interface 2. The cell has the bonds of a model of SiO₂ on Si(001). That is one of 48 networks that were annealed by switching bonds under a model of springs, with six H atoms on chosen sorts of site. The learned potential PET-MAD relaxed the lowest, and r²SCAN chose among eight for a low energy, a clean gap, a small field in the channel and a usual density. The cell was aged until 47 anneals and pushes with PET-MAD proposed nothing that r²SCAN put 0.01 eV lower. r²SCAN then relaxed its atoms and its period. A real interface has many local structures, and this is only one. The disorder of so small a cell leaves a built-in field of about 0.5 V/nm in the film, in HSE06, which shifts its levels with depth. The alloy's order has two planes of pure Si and two of half Ge in turn, which a trend with depth will follow. The three planes beside interface 2 have no Ge.", "method": "Plane-wave PAW DFT in our DFT code, with waves that fade out about a cutoff of 510 eV and end at 561, the one k-point (¼, ¼, ¼) and 0.01 eV of Gaussian smearing. A model of springs sketched routes for this step, with its possible partners and the sides from which they meet. A learned potential followed those, and proposed 4 routes. The meta-GGA r²SCAN took a single point at each one's top, and relaxed the ends of each, with all atoms free in a fixed lattice. It ran a climbing-image nudged elastic band of five inner images on 2 of them, and the one with about the lowest top is given, with a preference for the named bonds and for low ends. The screened hybrid HSE06 then relaxed that route's ends and band again. The values in the double range-separated hybrid HISS are single points on HSE06's structures. The values in r²SCAN+rVV10 and the GGA RPBE are single points on r²SCAN's structures. The periodic images of each stage's fitted dipole are removed by this study's own model of layered dielectrics. Every functional's start, top and end were solved with a search for lower electronic states. This is one step at one site of one model, and another mechanism can be lower. The energies have no vibrations, tunnelling or temperature.", "known_errors": "Against 10 measured activation energies of H₂'s reaction with dangling bonds and of the H's loss, with zero-point terms, HSE06 was 0.35 eV off on average (16% of their size). That missed our marks, but beat predicting no change between like cases. The others' mean misses were: HISS 0.36 eV (17%), r²SCAN 0.39 eV (18%). At the Si and Ge of a channel, its barriers counted from H₂ in the gas were on average 0.33 eV too low (21%), and its energies to free an H atom 0.48 eV too high (18%). Some of the measured barriers count from H₂ dissolved in the oxide, which could move that first error by 0.1 eV (6%) either way. Those are all in Si, SiGe, SiC or SiO₂, and no other material's, passivant's or step's energy was checked. In 162 cases drawn at random, a wider search from another seed found a top over 0.1 eV lower in r²SCAN for 11, by up to 1.05 eV (65% of its barrier). In 124 cases, VASP's r²SCAN barrier on the same structures differed by 0.01 eV on average (0.9%).", "notes": ["In r²SCAN another route's end, with the products placed otherwise, lies 0.07 eV under this one's, so the barrier from there is that much higher."], "conventions": "The reaction energy is the end's less the start's. Each is this route's own local minimum, with the reactants or the products side by side, and their lowest form can lie well under it. Atoms keep their numbers in the clean stack, but for added ones and the site's own H, which follow those, and z runs across the layers. Each near atom is given in one periodic image, so a bond may cross the cell's edge. An IAO charge is an atom's charge in our DFT code's intrinsic atomic orbitals.", "bonds_in_HSE06": {"broken": ["Si112–H209", "S210–H212"], "formed": ["Si112–S210", "H209–H212"]}, "barrier_eV": {"HSE06": 1.78, "HISS": 2.03, "r²SCAN": 1.71, "r²SCAN+rVV10": 1.7, "RPBE": 1.56}, "reverse_barrier_eV": {"HSE06": 1.95, "HISS": 2.16, "r²SCAN": 1.96, "r²SCAN+rVV10": 1.97, "RPBE": 1.77}, "reaction_energy_eV": {"HSE06": -0.17, "HISS": -0.13, "r²SCAN": -0.25, "r²SCAN+rVV10": -0.27, "RPBE": -0.22}, "eV over the neutral passivated site alone and H₂S in the gas": {"start": {"HSE06": 0.3, "HISS": 0.24, "r²SCAN": 0.08, "r²SCAN+rVV10": -0.23, "RPBE": 0.72}, "top": {"HSE06": 2.08, "HISS": 2.27, "r²SCAN": 1.78, "r²SCAN+rVV10": 1.47, "RPBE": 2.27}, "end": {"HSE06": 0.13, "HISS": 0.1, "r²SCAN": -0.17, "r²SCAN+rVV10": -0.5, "RPBE": 0.5}}, "agreement_of_the_functionals": {"spread_of_the_barrier": "0.47 eV, or 26% of HSE06's barrier", "all_give_the_reaction_energy_one_sign": true}, "paths": {"HSE06": {"distance_along_it_angstrom": [0.0, 1.78, 2.12, 3.32, 4.06, 5.96, 8.38], "uncorrected_energy_eV": [0.0, 0.01, 0.04, 0.04, 0.19, 1.78, -0.17], "lengths_angstrom": {"Si112–H209": [1.46, 1.46, 1.46, 1.46, 1.45, 1.64, 2.88], "Si112–S210": [3.61, 3.76, 3.74, 3.56, 3.5, 2.43, 2.12], "H209–H212": [2.58, 2.15, 2.17, 2.24, 1.99, 1.11, 0.74], "S210–H212": [1.34, 1.34, 1.34, 1.34, 1.34, 1.55, 2.89]}}, "r²SCAN": {"distance_along_it_angstrom": [0.0, 0.01, 1.65, 2.29, 3.63, 6.11, 6.24], "uncorrected_energy_eV": [0.0, 0.0, 0.2, 0.46, 1.71, -0.25, -0.25], "lengths_angstrom": {"Si112–H209": [1.46, 1.46, 1.46, 1.46, 1.64, 2.88, 2.9], "Si112–S210": [3.64, 3.64, 3.52, 3.37, 2.46, 2.12, 2.12], "H209–H212": [2.61, 2.61, 1.97, 1.73, 1.11, 0.74, 0.74], "S210–H212": [1.34, 1.34, 1.34, 1.34, 1.56, 2.92, 2.92]}}}, "hydrogen's_vibrations_in_r²SCAN": {"moving_atoms_with_all_others_held": ["H209", "H212"], "harmonic_modes_per_cm": {"start": [269, 815, 837, 866, 2313, 2658], "top": ["949i", 823, 1040, 1173, 1439, 1699], "end": [299, 345, 368, 470, 607, 4454]}, "zero_point_energy_to_add_eV": {"barrier": {"H": -0.098, "D": -0.069}, "reverse_barrier": {"H": -0.023, "D": -0.016}, "reaction_energy": {"H": -0.075, "D": -0.053}}}, "rates": {"about": "Estimates as (kT/h) exp(−barrier/kT), with any zero-point term above, and with no entropy or tunnelling. They are for atoms that already lie as at that end, so the supply of a reactant isn't in them. A barrier under 0.15 eV has none, nor has a path with no top between its ends, or an end that is held or that lies over a dip. The isotope ratio is from the harmonic partition functions of the modes above. An error of 0.1 eV is a factor of 18 at 125 °C, and of 6 at 400 °C.", "forward at 125 °C": {"log10_per_second": {"HSE06": -8.4, "HISS": -11.5, "r²SCAN": -7.5, "r²SCAN+rVV10": -7.4, "RPBE": -5.6}, "spread_in_decades": 5.9, "rate_over_that_with_D_for_every_moving_H": 3.0}, "forward at 400 °C": {"log10_per_second": {"HSE06": 0.6, "HISS": -1.3, "r²SCAN": 1.1, "r²SCAN+rVV10": 1.2, "RPBE": 2.2}, "spread_in_decades": 3.5, "rate_over_that_with_D_for_every_moving_H": 2.1}, "reverse at 125 °C": {"log10_per_second": {"HSE06": -11.5, "HISS": -14.1, "r²SCAN": -11.6, "r²SCAN+rVV10": -11.7, "RPBE": -9.2}, "spread_in_decades": 4.9, "rate_over_that_with_D_for_every_moving_H": 2.4}, "reverse at 400 °C": {"log10_per_second": {"HSE06": -1.3, "HISS": -2.9, "r²SCAN": -1.4, "r²SCAN+rVV10": -1.4, "RPBE": 0.1}, "spread_in_decades": 3.0, "rate_over_that_with_D_for_every_moving_H": 2.2}}, "electrons_in_HSE06": {"gap of Si₀.₇₅Ge₀.₂₅, eV": 0.91, "start": {"iao_charges": {"H209": -0.18, "S210": -0.2, "H211": 0.13, "H212": 0.11, "Si112": 1.58}, "localised orbitals over the valence edge of Si₀.₇₅Ge₀.₂₅": [{"eV": -1.72, "spin": "both", "filling": 1.0, "largest_shares": {"S210": 0.59}}]}, "top": {"iao_charges": {"H209": -0.19, "S210": -0.23, "H211": 0.14, "H212": 0.16, "Si112": 1.56}, "localised orbitals over the valence edge of Si₀.₇₅Ge₀.₂₅": [{"eV": -3.09, "spin": "both", "filling": 1.0, "largest_shares": {"S210": 0.45, "O195": 0.16, "H212": 0.07}}, {"eV": -2.16, "spin": "both", "filling": 1.0, "largest_shares": {"H209": 0.15, "S210": 0.15, "H212": 0.05, "O199": 0.04}}]}, "end": {"iao_charges": {"H209": -0.01, "S210": -0.34, "H211": 0.14, "H212": 0.01, "Si112": 1.6}, "localised orbitals over the valence edge of Si₀.₇₅Ge₀.₂₅": [{"eV": -2.3, "spin": "both", "filling": 1.0, "largest_shares": {"S210": 0.39}}, {"eV": -2.29, "spin": "both", "filling": 1.0, "largest_shares": {"S210": 0.31}}]}}, "ends_in_HSE06": {"start": [{"atom": "H209", "bonds_angstrom": {"Si112": 1.458}}, {"atom": "S210", "bonds_angstrom": {"H212": 1.339, "H211": 1.34}, "bond_angles_degrees": [92.4]}, {"atom": "H211", "bonds_angstrom": {"S210": 1.34}}, {"atom": "H212", "bonds_angstrom": {"S210": 1.339}}, {"atom": "Si112", "bonds_angstrom": {"H209": 1.458, "O195": 1.616, "O199": 1.623, "O151": 1.639}, "bond_angles_degrees": [106.1, 106.6, 108.5, 108.6, 113.5, 113.6]}], "end": [{"atom": "H209", "bonds_angstrom": {"H212": 0.74}}, {"atom": "S210", "bonds_angstrom": {"H211": 1.344, "Si112": 2.119}, "bond_angles_degrees": [94.3]}, {"atom": "H211", "bonds_angstrom": {"S210": 1.344}}, {"atom": "H212", "bonds_angstrom": {"H209": 0.74}}, {"atom": "Si112", "bonds_angstrom": {"O195": 1.615, "O199": 1.622, "O151": 1.635, "S210": 2.119}, "bond_angles_degrees": [107.0, 107.1, 107.5, 108.6, 112.6, 113.8]}]}, "near_atoms_in_HSE06_angstrom": {"start": {"H212": [0.85, 0.54, -2.11], "H209": [-0.38, -0.43, -0.06], "S210": [-0.07, -0.14, -2.83], "Si112": [-1.09, -1.65, 0.29], "H211": [-1.06, 0.67, -2.43], "O178": [-0.09, 2.46, 1.09], "O151": [-0.01, -2.74, 0.85], "O199": [-2.21, -1.23, 1.39], "O202": [2.13, 1.27, 1.55], "O143": [2.2, -2.22, -0.45], "O195": [-1.84, -2.35, -0.96], "Si133": [1.35, 2.66, 1.8], "O162": [-2.46, 2.51, -0.07], "Si130": [1.32, -3.42, 0.22], "Si120": [2.92, 0.06, 2.29], "O161": [1.88, -0.87, 3.1], "Si129": [-3.13, -0.32, 2.36], "O154": [-2.29, 0.16, 3.65], "H115": [-1.37, 3.26, -2.4], "O163": [3.94, -0.24, -1.28], "H111": [-0.87, 2.19, 3.51], "O114": [-1.79, 2.82, -3.14], "Si121": [-2.55, -2.95, -2.26], "O145": [-2.55, -1.87, -3.45], "O158": [2.05, 2.34, -3.52], "O205": [0.12, -2.7, 3.97], "Si1": [-1.42, 1.26, 4.5], "Si4": [1.24, -1.58, 4.44], "O206": [1.76, -1.8, -4.74], "Si127": [1.49, 2.2, -5.04], "O172": [1.46, 0.68, -5.61], "Si124": [-1.45, 3.26, -4.66], "O192": [-2.54, -0.24, -5.47]}, "top, those over 0.1 Å from the start": {"H212": [0.0, 0.0, 0.0], "H209": [-0.22, -0.4, 1.01], "S210": [-0.12, -0.18, -1.54], "Si112": [-1.08, -1.56, 0.23], "H211": [-1.22, 0.58, -1.63], "O151": [0.0, -2.68, 0.76], "O199": [-2.36, -1.08, 1.13], "O195": [-1.89, -2.47, -0.89], "O154": [-2.17, 0.17, 3.51], "H115": [-1.28, 3.16, -2.39], "O114": [-1.68, 2.67, -3.12], "O145": [-2.44, -1.9, -3.43], "O206": [1.7, -1.85, -4.68], "O172": [1.43, 0.62, -5.46]}, "end, those over 0.1 Å from the start": {"H212": [-0.16, 0.32, 1.77], "H209": [-0.04, -0.22, 2.26], "S210": [-0.3, -0.18, -1.07], "Si112": [-1.23, -1.69, 0.09], "H211": [-1.44, 0.19, -1.68], "O151": [-0.03, -2.6, 0.73], "O199": [-2.24, -1.11, 1.23], "O195": [-2.1, -2.63, -0.89], "O161": [2.01, -0.87, 3.15], "H115": [-1.26, 3.11, -2.42], "O114": [-1.69, 2.65, -3.15], "Si121": [-2.66, -3.07, -2.32], "O145": [-2.46, -1.91, -3.43], "O158": [1.96, 2.34, -3.48], "O206": [1.7, -1.9, -4.69], "O172": [1.41, 0.58, -5.44], "Si124": [-1.45, 3.15, -4.66]}}, "other_routes_in_r²SCAN": ["Its top lies 0.04 eV over the given one's."], "run_times": ["r²SCAN relaxation in our DFT code (208 atoms): 37 s on 16 vCPUs (AMD EPYC).", "r²SCAN single point with a search for lower states in our DFT code, 4 runs (208 to 211 atoms): 97 to 271 s each on 16 vCPUs (AMD EPYC, Intel Xeon, Intel Xeon Platinum 8488C).", "sketches of the reaction's routes from a model of springs: 5 s on 2 vCPUs (AMD EPYC).", "searches for saddles and their ends with a learned potential, and not DFT (211 atoms): 173 s on one shared H100.", "r²SCAN single point in our DFT code, 4 runs (211 atoms): 25 to 56 s each on 16 vCPUs (AMD EPYC, Intel Xeon Platinum 8488C).", "r²SCAN relaxation of a reaction's end in our DFT code, 8 runs (211 atoms): 60 to 392 s each on 16 vCPUs (AMD EPYC, Intel Xeon, Intel Xeon 6975P-C, Intel Xeon Platinum 8488C).", "r²SCAN elastic band in our DFT code, 2 runs (211 atoms): 1,001 to 1,679 s each on 16 vCPUs (AMD EPYC, AMD EPYC 9755).", "HSE06 relaxation in our DFT code (208 atoms): 221 s on 16 vCPUs (AMD EPYC).", "HSE06 single point with a search for lower states in our DFT code (208 atoms): 34 s on one H100.", "HSE06 relaxation of a reaction's end in our DFT code, 2 runs (211 atoms): 380 to 438 s each on 16 vCPUs (AMD EPYC 9755, Intel Xeon Platinum 8488C).", "HSE06 elastic band in our DFT code (211 atoms): 3,368 s on 32 vCPUs (AMD EPYC).", "HSE06 single point with a search for lower states in our DFT code, 3 runs (211 atoms): 483 to 588 s each on 32 vCPUs (AMD EPYC, Intel Xeon).", "HISS single point with a search for lower states in our DFT code, 3 runs (211 atoms): 477 to 529 s each on 32 vCPUs (AMD EPYC, Intel Xeon).", "HISS single point with a search for lower states in our DFT code (208 atoms): 58 s on one H200.", "RPBE single point with a search for lower states in our DFT code, 4 runs (208 to 211 atoms): 51 to 174 s each on 16 vCPUs (AMD EPYC, Intel Xeon, Intel Xeon 6975P-C).", "r²SCAN+rVV10 single point with a search for lower states in our DFT code, 4 runs (208 to 211 atoms): 75 to 174 s each on 16 vCPUs (AMD EPYC, Intel Xeon, Intel Xeon 6975P-C).", "r²SCAN displacements of hydrogen in our DFT code, 3 runs (211 atoms): 268 to 704 s each on 16 vCPUs (AMD EPYC, Intel Xeon)."]}